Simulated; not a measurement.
{"step": "Co(acac)2* → Co(acac)* + acac*", "covered_by": "N(CH3)2*, 4 in the cell, or 2.7 a nm²", "abbreviations": {"acac": "acetylacetonate, C5H7O2"}, "face": "CoSi₂(111)", "about": "Part of a network of reactions for the thermal atomic layer deposition of CoSi2 on itself. The slab was cut from the crystal at rev-vdW-DF2's lattice (a = 5.349 Å), and is 10.7 Å thick, with its lowest 50% of atoms held and Si outermost. In rev-vdW-DF2 it had the lowest surface energy of 18 endings of 9 low-index faces that aren't polar, each in its smallest cell, at chemical potentials midway between those of the film's equilibria with its two neighbouring solids. In rev-vdW-DF2's tests of this slab with Cl, CO and an adatom, a finer k-mesh than the energies' moved an energy of adsorption by up to 0.02 eV (1.6%), a wider cell (where the site was the same) by 0.01 eV (1.2%), and more held layers by 0.09 eV (7.5%), where the percentages are of those energies' mean size.", "method": "Plane-wave PAW DFT in our DFT code. rev-vdW-DF2 made the structures and vibrations, from starts that learned potentials proposed, and r²SCAN+rVV10, optB88-vdW and RPBE are single points on those structures. optB88-vdW is close kin to rev-vdW-DF2, so their agreement shows little. RPBE has no dispersion, so it binds large fragments too weakly, to the slab and to each other. A star marks what is adsorbed. Energies are electronic, with no zero-point energy unless they say so. PET-MAD ran with D3 dispersion. The slab is Co48Si96, with its lowest 72 atoms held, in a cell of 1.49 nm² by 30 Å, with a dipole correction. Its k-mesh is 2×2 shifted for structures and 3×3 shifted for energies, which are extrapolated from a Gaussian smearing of 0.2 eV. Each energy had a search for lower electronic states. rev-vdW-DF2's also tested for a magnet, and the other methods have spin only where it found one. In a bond or a structure the slab's atoms are marked (s) and the layer's (l), and z is from the slab's highest atom under the layer alone. Atoms count as bonded within 1.22 times the sum of their covalent radii plus 0.1 Å, and hollows of different stacking aren't told apart. Wavenumbers are with the slab held still, so by the reduced mass the stretch of a bond to one of its atoms is too low, by up to about half where that atom is much the lighter. The layer is held still too, so the stretch of a heavy atom's bond to one of its light atoms can be several times too low. The layer's copies are spectators, and whatever the equation names is added to them. Every structure has that same count, which stay whole on the slab but are arranged anew, and its energy is taken against the layer alone, as its own search arranged it, which needn't be the lowest way. What is added can squeeze the spectators into the rest of a small cell, which can cost more than on a wide face at this coverage. Only a metal atom that is added, bare or in a complex, may bond to spectators, and not if one of its ligands is their like. Any other bond to one counts as another species, and so as another step. Whether such a layer would form, or last at a process's temperature, isn't tested here. Each reactant and product is at its lowest found, in a cell of its own with the whole layer. But Co(acac)2* was sought by landing the free molecule, so a lower form may lie behind a barrier. A path may pass through such a form, and the values still count from the given one.", "the_layer_alone_in_rev-vdW-DF2": {"copies_by_their_bonds": {"N to 1 Co and 1 Si": 4}}, "search": "The learned potential PET-MAD began 32 scans, tried tops in 128 further arrangements of the spectators, and refined the lowest. DFT tried 2 of its lowest paths, and a lower one may exist. Moves between sites, of the spectators too, are taken to be faster than the step.", "known_errors": ["Against 15 barriers of small molecules on Ru, Rh, Ir and NiAl, derived from measurements (three are those of functionals that match molecular beams, one of them RPBE), the mean absolute error was 0.41 eV (46% of the mean size) in rev-vdW-DF2, 0.50 (55%) in r²SCAN+rVV10, 0.35 (39%) in optB88-vdW and 0.16 (18%) in RPBE. On average rev-vdW-DF2 put the 7 from the gas 0.56 eV (77%) too low, the 5 splittings on the surface 0.29 eV (31%) too low and the 3 recombinations 0.28 eV (22%) too high. In rev-vdW-DF2, 29 differences between them of over 0.2 eV (0.87 on average) were 58% off, and 86% had the right sign. So rev-vdW-DF2 missed our pass mark (0.2 eV and 25%, with differences under 50% off and 85% right in sign). RPBE met it. Trends between faces are barely tested. No measured case had a halogen, a precursor or a large ligand, or was on Mo or a silicide.", "In all 26 whole reactions that were checked against tabulated enthalpies (of metal halides, carbonyls and RuO₄), all four methods put the way from the gaseous precursor to the film too far uphill, by a mean 1.6 to 1.9 eV a molecule (47% to 57% of the mean size). Their spread doesn't show this error, and how it's shared among the steps is unknown.", "That check is of clean faces. Among spectators only two values were checked, water's binding among O on Ru and CO's barrier to burning among O on Rh (with 0.44 of a layer, against the measured 0.5), and the mean absolute error was 0.18 eV (20% of the mean size) in rev-vdW-DF2, 0.33 (37%) in r²SCAN+rVV10, 0.18 (21%) in optB88-vdW and 0.27 (30%) in RPBE. These are too few for a pass.", "A lower arrangement may exist. A fragment that is no step's reactant has seldom had such a start.", "Of 161 random states and tops on covered faces, a search twice as long from another seed found one lower by over 0.1 eV for 29 (18%), by 1.12 eV at most, and only a higher one for 25. It found one for 1 of the 2 that had none.", "In 14 random cases with no spin in the narrower cells, VASP's r²SCAN+rVV10 gave the saddles' heights over their two ends within 0.008 eV of this program's on average (1.0% of their mean size), and 0.04 eV at worst."], "outcome": "The top is a saddle that was converged on DFT's forces, with a negative curvature along its mode. DFT relaxations from its two sides gave the structures before and after it. Those could stop at 0.05 eV/Å, so either may be a shelf and no true minimum.", "top_above_the_reactants_eV": {"covered": {"rev-vdW-DF2": 0.2, "r²SCAN+rVV10": -0.17, "optB88-vdW": 0.17, "RPBE": -0.24, "range": "0.44 eV, 226% of their mean size (0.37 eV without RPBE)"}, "clean": {"r²SCAN+rVV10": 0.54, "optB88-vdW": 0.65, "RPBE": 0.35}}, "top_above_the_free_molecule_eV": {"covered": {"rev-vdW-DF2": -1.37, "r²SCAN+rVV10": -1.52, "optB88-vdW": -1.72, "RPBE": 0.96, "range": "2.68 eV, 192% of their mean size (0.35 eV without RPBE)", "signs": "differ, but only by RPBE's"}, "clean": {"r²SCAN+rVV10": -1.63, "optB88-vdW": -1.34, "RPBE": 1.03}}, "rise_of_the_top_from_the_clean_face_eV": {"r²SCAN+rVV10": 0.11, "optB88-vdW": -0.38, "RPBE": -0.08, "signs": "differ"}, "entrance": "PET-MAD pressed the molecule through the layer onto the slab and lifted it off in several ways, and DFT relaxed only the highest point of the lowest one or two, with the height of its centre held and springs that keep its bonds from stretching far, which can raise it. A point whose layer then moved by over 0.8 Å is passed over, so the easiest way in may be lower. It lay 3.0 Å from the slab, and at -0.41 eV against the free molecule in rev-vdW-DF2. So no clear barrier over the gas was seen, but the potential may hide one further in. The layer moved by up to 0.3 Å in that relaxation, so a point further in may lie higher.", "rates": {"about": "By transition-state theory, at kT/h over the highest in free energy of the top and the two sides, with no tunnelling, diffusion or count of equivalent paths. Where two fragments meet, a constant is per site, and is to be multiplied by both coverages. The adsorbate's atoms vibrate harmonically on a rigid slab, with imaginary modes and those under 50 cm⁻¹ raised to that, which understates the entropy of what is loosely bound. They leave out the layer's own vibrations and the entropy of its arrangements. The products apart have no energy here, so no rise to them is counted.", "°C": [200, 300, 400], "forward": {"rev-vdW-DF2_zero_point_change_to_the_top_eV": -0.06, "rev-vdW-DF2_prefactor_over_the_top_at_300_°C_per_s": "1.0e+14", "log10_rate_constant_per_s": {"rev-vdW-DF2": [12.4, 12.8, 13.0], "r²SCAN+rVV10": [13.0, 13.1, 13.1], "optB88-vdW": [12.8, 13.0, 13.1], "RPBE": [13.0, 13.1, 13.1], "range": [0.6, 0.3, 0.1], "range_without_RPBE": [0.6, 0.3, 0.1]}}, "from_the_gas": {"about": "Of an ideal gas that is trapped at every collision, and then either leaves or takes this step, on 15 sites a nm². It assumes a free way to where the path begins, which may be a ready hole in the layer, so the real chance may be orders of magnitude lower.", "collisions_per_site_and_s_at_10_Pa": [5000.0, 4600.0, 4200.0], "log10_chance_per_collision_if_the_way_in_is_free": {"rev-vdW-DF2": [0.0, 0.0, 0.0], "r²SCAN+rVV10": [0.0, 0.0, 0.0], "optB88-vdW": [0.0, 0.0, 0.0], "RPBE": [-19.4, -17.0, -15.2], "range": [19.4, 17.0, 15.2], "range_without_RPBE": [0.0, 0.0, 0.0]}}}, "in_rev-vdW-DF2": {"apart": {"Co(acac)2*": "Co to 1 Co and 2 Si; O to 1 Si"}, "along_the_path": {"before": {"eV_against_the_top_on_the_structures_mesh": -0.15, "parting_Co1–O15_Å": 2.1, "bonded": "Co to 1 Co and 2 Si; O to 1 Si"}, "top": {"eV_against_the_top_on_the_structures_mesh": 0.0, "parting_Co1–O15_Å": 2.17, "bonded": "Co to 1 Co and 2 Si; O to 1 Si"}, "after": {"eV_against_the_top_on_the_structures_mesh": -0.78, "parting_Co1–O15_Å": 3.74, "bonded": "Co to 3 Co and 4 Si; O to 1 Si (×2)"}}, "at_the_top": {"bonds_to_the_slab_Å": {"Co1–Si(s)": [2.4, 2.43], "Co1–Co(s)": [2.64], "O7–Si(s)": [1.73]}, "own_bonds_Å": {"C2–C6": 1.49, "C6–O7": 1.3, "C6–C8": 1.38, "C8–C10": 1.44, "C10–C11": 1.52, "Co1–O15": 2.17, "C10–O15": 1.26, "C16–C20": 1.51, "Co1–O21": 1.98, "C20–O21": 1.28, "C20–C22": 1.41, "C22–C24": 1.41, "C24–C25": 1.51, "Co1–O29": 2.0, "C24–O29": 1.27}, "bader_charge_e": -0.86, "bader_charges_e": {"Co1": 0.74, "C2": 0.0, "C6": 0.68, "O7": -1.35, "C8": -0.05, "C10": 0.87, "C11": 0.01, "O15": -1.13, "C16": 0.01, "C20": 0.78, "O21": -1.13, "C22": -0.08, "C24": 0.78, "C25": 0.01, "O29": -1.12}, "work_function_eV": {"the_layer_alone": 3.52, "with_it": 3.26}, "moment_of_the_cell_μB": 1.88, "wavenumbers_cm-1": "52i 38 45 57 62 69 77 83 95 96 102 113 117 123 147 155 168 169 178 203 215 239 244 258 280 361 399 411 472 500 515 535 551 613 628 640 648 753 759 908 919 920 931 991 997 1000 1002 1004 1009 1012 1015 1172 1180 1234 1243 1328 1334 1337 1337 1379 1394 1403 1413 1415 1418 1422 1424 1429 1445 1497 1498 1535 1574 2896 2935 2937 2941 2968 2991 2997 3000 3031 3034 3035 3037 3093 3095", "to_the_nearest_spectators_Å": ["H5–H(l) 2.11", "H19–H(l) 2.44", "O15–H(l) 2.71"]}}, "notes": ["Each method takes the free molecule at its own lowest spin, with 1 unpaired electron in rev-vdW-DF2, but 3 in r²SCAN+rVV10. On the surface they all began from rev-vdW-DF2's spin, so one that favours another may bind it too weakly, by up to several tenths of an eV.", "Where a top lies below the reactants or the products, the barrier is only the rise to the higher of those.", "In RPBE the reactant lies above the free molecule at this structure, so barriers and rates from that state mean little there."], "run_times": ["a search for a fragment's layers with the learned potential PET-MAD (234 atoms): 5,157 s on 16 vCPUs (AMD EPYC).", "anneals by molecular dynamics, and relaxations with a learned potential, and not DFT (180 atoms): 103 s on one shared H100.", "relaxations with a learned potential, and not DFT (180 atoms): 1 s on one shared H100.", "rev-vdW-DF2 relaxation of a slab in our DFT code, 4 runs (180 atoms): 101 to 228 s each on 16 vCPUs (AMD EPYC, Intel Xeon).", "rev-vdW-DF2 single point on a slab in our DFT code, with a search for lower electronic states, 3 runs (180 atoms): 62 to 1,088 s each on 16 vCPUs (AMD EPYC, Intel Xeon).", "a search for a fragment's poses with the learned potential PET-MAD (173 atoms): 4,195 s on 16 vCPUs (AMD EPYC).", "a search for a step's saddles with the learned potential PET-MAD, 2 runs (173 to 209 atoms): 6,501 to 8,621 s each on 16 vCPUs (AMD EPYC).", "a search for a fragment's poses among spectators with the learned potential PET-MAD (209 atoms): 4,075 s on 16 vCPUs (Intel Xeon).", "rev-vdW-DF2 search for a saddle and its ends in our DFT code, with the learned potential PET-MAD choosing the steps (209 atoms): 6,228 s on 16 vCPUs (Intel Xeon).", "r²SCAN+rVV10 single point on a slab in our DFT code, with a search for lower electronic states (180 atoms): 347 s on 16 vCPUs (AMD EPYC).", "optB88-vdW single point on a slab in our DFT code, with a search for lower electronic states (180 atoms): 307 s on 16 vCPUs (Intel Xeon).", "RPBE single point on a slab in our DFT code, with a search for lower electronic states (180 atoms): 82 s on 16 vCPUs (AMD EPYC).", "rev-vdW-DF2 single point on a slab in our DFT code, with a search for lower electronic states (209 atoms): 1,189 s on 32 vCPUs (Intel Xeon).", "r²SCAN+rVV10 single point on a slab in our DFT code, with a search for lower electronic states (209 atoms): 846 s on 32 vCPUs (AMD EPYC).", "optB88-vdW single point on a slab in our DFT code, with a search for lower electronic states (209 atoms): 430 s on 32 vCPUs (AMD EPYC).", "RPBE single point on a slab in our DFT code, with a search for lower electronic states (209 atoms): 449 s on 32 vCPUs (AMD EPYC).", "rev-vdW-DF2 force constants of an adsorbate by finite differences in our DFT code, 5 runs (209 atoms): 1,756 to 3,545 s each on 16 vCPUs (AMD EPYC, Intel Xeon)."]}